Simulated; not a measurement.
{"formula": "Ca3IrGa2", "space_group": "Pnma", "property": "orbital make-up of the electronic states", "method": {"name": "r²SCAN, with Löwdin's projections of the states", "program": "our DFT code", "known_error": "In our tests on 61 crystals, our DFT code and VASP agreed within 0.05 eV on a centre and 1 point on a share nine times in ten, but another choice of orbitals often changes a share by 10 to 60% of itself, and typically moves a centre by 0.1 eV, or by 0.3 for an early metal's d and 0.7 for a metal's p."}, "notes": ["Our DFT code projects the states on free atoms' orbitals, made orthogonal by Löwdin's method, and our own script averages over energy, so counts and shares are approximate.", "A shell's centre is the mean energy of the middle 80% of its filled states, over all its element's atoms, and its marks are the means around their 10% and 90% points. Its count includes its share of the bonds, so a formally empty shell has one too.", "Energies are from the Fermi level, and states are counted down to −12 eV, or −17 for Ga 4s and Ga 4p. A shell may have gaps between its marks, so its centre is a mean and needn't be a level. Weight in a distant band can pull a mark far out, and the centre too.", "Densities of states are of both spins, and are converged to about 5%, except beside narrow peaks and in dips. Those at the Fermi level are averaged over about 0.1 eV, so beside a steep edge they take in its tail.", "The rest of the states lies in shells that aren't named, such as most elements' outer s, or in no orbital, as between the atoms. Most metals' empty p shells aren't projected on, so their neighbours' counts and shares take in part of that weight.", "The empty d shell of Ca is projected on for the shares, and not for the counts.", "The d shell of Ca is wide enough to take in part of the neighbours' states, so its weight at the Fermi level can be too high.", "These states are calculated without spin–orbit coupling, which would split Ir 5d."], "values": {"filled_shells": {"Ir 5d": {"electrons_per_atom": 8.4, "centre_eV": -2.54, "lower_mark_eV": -3.6, "upper_mark_eV": -1.3}, "Ga 4s": {"electrons_per_atom": 1.6, "centre_eV": -6.24, "lower_mark_eV": -7.6, "upper_mark_eV": -2.4}, "Ga 4p": {"electrons_per_atom": 2.8, "centre_eV": -1.9, "lower_mark_eV": -3.6, "upper_mark_eV": -0.3}}, "states_at_the_fermi_level_per_eV_per_atom": 0.62, "mean_states_per_eV_per_atom_in_ranges_from_the_fermi_level": {"−1.5 to 0 eV": 0.52, "−0.3 to 0 eV": 0.64, "0 to 0.3 eV": 0.6, "0 to 1.5 eV": 0.69}, "shares_at_the_fermi_level_percent": {"Ga 4p": 47, "Ca 3d": 28, "Ir 5d": 13, "Ga 4s": 2, "the rest": 10}, "states_at_the_fermi_level_per_eV_per_atom_of_its_element": {"Ca 3d": 0.35, "Ir 5d": 0.5, "Ga 4s": 0.042, "Ga 4p": 0.86}}, "structure": {"cell": {"a": 11.926, "b": 4.213, "c": 12.332}, "sites": [["Ca", "4c", 0.0605, 0.25, 0.1193], ["Ca", "4c", 0.215, 0.25, 0.7898], ["Ca", "4c", 0.3872, 0.25, 0.0465], ["Ir", "4c", 0.1234, 0.25, 0.3613], ["Ga", "4c", 0.2948, 0.25, 0.4809], ["Ga", "4c", 0.4701, 0.25, 0.8086]], "relaxed_in": "r²SCAN", "starting_structure": "a calculated one from the Alexandria database"}, "ground_state": {"method": "r²SCAN", "program": "our DFT code", "energy_above_hull_meV_per_atom": 32, "magnetic_order": "none"}, "notes_on_the_results": {"notes": ["Within 1.5 eV of the Fermi level the density of states, per eV and atom and averaged over about 0.1 eV, is highest (0.99) at +0.90 eV. It stays above half of that from −0.58 to +1.43 eV. Within 1.5 eV of the Fermi level it is lowest (0.20) at the lower end of that range."]}, "run_times": {"this_property": ["Our DFT code, r²SCAN single point with density of states, 2 runs (24 atoms, 81 k-points, 576-point k-mesh for the density of states): 3.0 to 3.2 min each on 16 vCPUs (Intel Xeon).", "Of these, the runs added for the analysis of the shells (methods run: r²SCAN) used 47 vCPU-minutes.", "Of these, the runs added for the analysis of the Fermi level (methods run: r²SCAN) used 51 vCPU-minutes.", "A calculation may also rest on runs that weren't added for it."]}}